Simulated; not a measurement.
{"formula": "Y3Sc2Mg2", "space_group": "Cmmm", "property": "magnetic ground state among collinear orders", "method": {"name": "r²SCAN", "program": "dft", "known_error": "On metals with no moment on V to Ni or in an f shell in our tests, it told rightly whether a magnet has a net moment or is an antiferromagnet in 4 of 7, gave moments to 7 of 18 that have no magnetic order, and made weak magnets' moments several times too large. Its competing phases and elements may have used any of our builds. Put on one zero, their energies agreed within 0.13 meV per atom in nine of ten, but about one magnetic run in fifty ended in another state."}, "notes": ["The moments are spins alone, and a site's is that within a sphere whose radius is about 0.4 of its atom's shortest bond."], "caution": "Some of these results are doubtful; see the notes after them.", "structure": {"cell": {"a": 5.085, "b": 22.625, "c": 3.419}, "sites": [["Y", "2a", 0, 0, 0], ["Y", "4i", 0, 0.1539, 0], ["Sc", "4j", 0, 0.2844, 0.5], ["Mg", "4j", 0, 0.4279, 0.5]], "relaxed_in": "r²SCAN", "starting_structure": "a calculated one from the Alexandria database"}, "values": {"magnetic_order": "antiferromagnetic", "kind_of_order_is_decided_in_this_method": true, "net_moment_μB_per_formula_unit": 0.0, "site_moments_μB": {"Sc": [0.27, -0.27]}, "list_of_orders": [{"order": "the ground state's order (spins opposed in half of the Sc–Sc pairs at 2.97 Å)", "energy_meV_per_magnetic_atom": -10.5}, {"order": "parallel spins (no moment on Sc)", "energy_meV_per_magnetic_atom": 0}, {"order": "no moments", "energy_meV_per_magnetic_atom": 7.3}]}, "ground_state": {"method": "r²SCAN", "program": "dft", "energy_above_hull_meV_per_atom": 80}, "notes_on_the_results": {"notes": ["By their coarse meshes of k-points, the list's energies can be several meV off.", "Spins are opposed in half of the Sc–Sc pairs at 2.98 Å and in none at 3.42 Å. The spins form (110) layers 2.1 to 2.8 Å apart, two up and two down. Only some starts reach its moments, and DFT often gives such a metal moments that the real one lacks, so this one's may not be real.", "This is the lowest state found from seven collinear starts. The list's distances and energies, per Sc, are from rougher runs with fewer k-points, on the structure relaxed from parallel spins. With the two compared states relaxed and with the full k-points, this state lies 11.2 meV per Sc below parallel spins."]}}